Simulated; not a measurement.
{"formula": "BaSrHf2O6", "space_group": "I-42m", "property": "orbital make-up of the electronic states", "method": {"name": "r²SCAN, with Löwdin's projections of the states", "program": "our DFT code", "known_error": "In our tests on 61 crystals, our DFT code and VASP agreed within 0.05 eV on a centre and 1 point on a share nine times in ten, but another choice of orbitals often changes a share by 10 to 60% of itself, and typically moves a centre by 0.1 eV, or by 0.3 for an early metal's d and 0.7 for a metal's p."}, "notes": ["Our DFT code projects the states on free atoms' orbitals, made orthogonal by Löwdin's method, and our own script averages over energy, so counts and shares are approximate.", "A shell's centre is the mean energy of the middle 80% of its filled states, over all its element's atoms, and its marks are the means around their 10% and 90% points. Its count includes its share of the bonds, so a formally empty shell has one too.", "What a shell has below the lowest energy that is counted, as in the 2s bands of N, O and F, is left out, so its count can be short.", "Energies are from the valence-band top, and states are counted down to −12 eV, or −17 for Ba 5p. A shell may have gaps between its marks, so its centre is a mean and needn't be a level. Weight in a distant band can pull a mark far out, and the centre too.", "The shares of the highest filled and the lowest empty state are means over any states that are degenerate with them. Those within 0.3 eV can differ, since a flatter band nearby can outweigh that state.", "The rest of the states lies in shells that aren't named, such as most elements' outer s, or in no orbital, as between the atoms. Most metals' empty p shells aren't projected on, so their neighbours' counts and shares take in part of that weight.", "The empty d shells of Ba and Sr are projected on for the shares, and not for the counts.", "The d shells of Ba and Sr are wide enough to take in part of the neighbours' states, so their weight in the filled states can be too high.", "These states are calculated without spin–orbit coupling, which would split Ba 5p and Hf 5d.", "The remaining notes are on the crystal's structure and ground state.", "The gap in r²SCAN is typically 20 to 30% too narrow, by our tests."], "structure": {"cell": {"a": 5.824, "c": 8.34}, "sites": [["Ba", "2a", 0, 0, 0], ["Sr", "2b", 0, 0, 0.5], ["Hf", "4d", 0, 0.5, 0.25], ["O", "4c", 0, 0.5, 0], ["O", "8i", 0.212, 0.212, 0.2595]], "relaxed_in": "r²SCAN", "starting_structure": "a calculated one from the Alexandria database"}, "values": {"filled_shells": {"Ba 5p": {"electrons_per_atom": 5.9, "centre_eV": -10.24, "lower_mark_eV": -10.4, "upper_mark_eV": -8.7}, "Hf 5d": {"electrons_per_atom": 1.8, "centre_eV": -2.72, "lower_mark_eV": -3.9, "upper_mark_eV": -1.5}, "O 2p": {"electrons_per_atom": 5.1, "centre_eV": -1.68, "lower_mark_eV": -3.5, "upper_mark_eV": -0.4}}, "shares_within_0.3_eV_of_the_valence_band_top_percent": {"O 2p": 95, "Sr 4d": 1, "Ba 5d": 1, "Hf 5d": 1, "the rest": 2}, "shares_within_0.3_eV_of_the_conduction_band_bottom_percent": {"Hf 5d": 83, "Ba 5d": 8, "Sr 4d": 5, "O 2p": 3, "the rest": 1}, "shares_of_the_highest_filled_state_percent": {"O 2p": 97, "Sr 4d": 1, "Ba 5d": 1, "the rest": 1}, "shares_of_the_lowest_empty_state_percent": {"Hf 5d": 82, "Ba 5d": 10, "Sr 4d": 5, "O 2p": 2, "the rest": 1}}, "ground_state": {"method": "r²SCAN", "program": "our DFT code", "energy_above_hull_meV_per_atom": 14, "magnetic_order": "none"}, "notes_on_the_results": {"notes": ["The highest energy at which Ba 5p holds most of the states is −9.98 eV, and the next band begins 0.25 eV above that."]}, "run_times": {"this_property": ["Our DFT code, r²SCAN single point with density of states, 2 runs (10 atoms, 6×6×6 k-mesh, 13×13×13 k-mesh for the density of states): 25 to 26 s each on 16 vCPUs (AMD EPYC).", "Of these, the runs added for the analysis of the shells (methods run: r²SCAN) used 6.7 vCPU-minutes.", "Of these, the runs added for the analysis of the band edges (methods run: r²SCAN) used 6.9 vCPU-minutes.", "A calculation may also rest on runs that weren't added for it."]}}